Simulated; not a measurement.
{"film": "phosphosilicate glass with one P to eight Si", "guest": "W", "method": "Plane-wave PAW DFT in our DFT code, at Γ, in fixed periodic cells with one added atom of the guest. Many starts were proposed by a learned potential, and r²SCAN found every structure here, with a cutoff of 330 eV, coarse grids and a held total spin. Energies are single points at those structures, with a free spin and the program's search for lower electronic states, in r²SCAN, r²SCAN+rVV10 and PBEsol at 570 eV, and in HSE06 and DD-PBE0 at 510 eV. (The cutoffs are smooth, and the program's warnings quote their upper ends, 10% higher.) Another method may prefer another site, spin or path than r²SCAN's. DD-PBE0 is PBE0 with 1/ε∞ of exact exchange, here 0.46. A full shell with a wide gap was tested for a magnetic state only in r²SCAN. There is no spin–orbit coupling, and no thermal or zero-point term. A cell's highest filled and lowest empty Kohn–Sham levels are given where they lie at the guest, shifted for its images, which can put them outside the gap.", "cells": "The film is modelled by 5 periodic cells, with no surface, which were chosen from 12 for a low energy and a wide gap. Each was built from chosen groups, with no dangling bond, by Wooten, Winer and Weaire's bond switching on our own rough springs, at a chosen 2.2 g/cm³, so its chemistry is assumed, and a deposited film has more defects. The learned potential PET-MAD-S 1.6 then relaxed each, with or without a brief anneal, and kept whichever of 50 or more local disturbances lowered it, and r²SCAN+rVV10 relaxed it to zero stress. This record uses 3 of them.", "check_against_measurements": "We found no measured energy of solution or charge level to check these against. Ten ions' bonds in silica, two silicate glasses and As₂Se₃ were a mean of 3.7% from those in X-ray absorption, and mostly too long, which missed our mark of 3%. The measured ions have compensating charges nearby, which these lack, and six are in a glass of another composition.", "known_errors": "Cells scatter by a median 0.14 eV, and in 10 trials another seed's first search moved the stablest energy by a mean of 0.15 eV (each about 6% of a typical one), and at worst by 0.65 eV. In cells four times as large, 9 energies at charge +1 moved by a mean of 0.02 eV (about 1%), 16 at +2 by 0.10 eV (2%), and 10 at higher charges by 0.25 eV (5%), and at worst by 0.53 eV. About a tenth of charged sites have a potential that is centred away from the guest, and can be further off. VASP's r²SCAN, at the same structures, differed from 21 energies of solution by a mean of 0.04 eV (1.5%). A search twice as hard found a site over 0.1 eV lower for 16 of 81 charges, and ended that much higher for 3. Real films have rarer and deeper sites, and other defects, than a few small cells do, and their density may differ.", "film_alone": {"atoms_in_a_cell": {"Si": 32, "P": 4, "O": 74}, "density_g_per_cm3": 2.31, "r²SCAN_permittivity_at_Γ_as_a_median_of_three_cells": {"static": 4.0, "optical": 2.19}, "gap_at_Γ_eV": {"r²SCAN": 6.0, "r²SCAN+rVV10": 5.88, "PBEsol": 5.3, "HSE06": 7.1, "DD-PBE0": 10.04}}, "definitions": "An energy of solution is that of moving one atom from its own crystal (bcc W, relaxed in each semilocal method on a dense mesh), or from the vacuum, to the lowest site found in a cell. Any electrons go to or from the middle of that method's gap. A real contact sets another Fermi level, and each eV higher adds the charge × 1 eV, so a negative energy needn't mean that the metal dissolves. A charge is the whole cell's, and needn't be the guest's oxidation state. Its images are corrected by Kumagai and Oba's scheme. Charges from 0 to +3 were tried. A learned potential relaxed over 100 starts in a cell, in its voids and its bonds, and at each charge r²SCAN relaxed the lowest few and some others. The guest replaces no atom, so a slow reaction with the film could end lower. A charge has values only if r²SCAN leaves no loose electron, hole or spin in the film in at least half of the cells, though the film's own bonds may take up or give a pair of electrons. A level under 0 or over the gap lies in a band. Two of the film's atoms count as bonded up to 0.33 Å over their covalent radii's sum, unless both are Si, Ge, B or P and they share two or more N, O or C neighbours. A bond is listed as broken or made only if their distance also changes by over 0.5 Å, and a metal's contacts with metals, Si or Ge aren't listed.", "stablest_charge_at_mid-gap": {"r²SCAN": "0", "r²SCAN+rVV10": "0", "PBEsol": "0", "HSE06": "0", "DD-PBE0": "0"}, "its_mean_energy_of_solution_eV": {"from_its_crystal": {"r²SCAN": 2.72, "r²SCAN+rVV10": 2.71, "PBEsol": 2.91}, "from_the_free_atom": {"r²SCAN": -5.21, "r²SCAN+rVV10": -5.65, "PBEsol": -6.24, "HSE06": -4.38, "DD-PBE0": -3.35}}, "references'_moments_μB": {"the_free_atom": 6.0}, "mean_charge_levels_over_the_valence_edge_eV": {"r²SCAN": {"+3/+2": 0.62, "+2/+1": 1.08, "+1/0": 1.94}, "r²SCAN+rVV10": {"+3/+2": 0.63, "+2/+1": 1.09, "+1/0": 1.95}, "PBEsol": {"+3/+2": 0.11, "+2/+1": 0.93, "+1/0": 1.64}, "HSE06": {"+3/+2": 1.61, "+2/+1": 2.2, "+1/0": 2.78}, "DD-PBE0": {"+3/+2": 3.76, "+2/+1": 4.33, "+1/0": 4.62}}, "methods_agree_on": {"the_stablest_charge": true, "the_sign_from_its_crystal": true, "the_sign_from_the_free_atom": true}, "by_charge": {"0": {"mean_from_its_crystal_eV": {"r²SCAN": 2.72, "r²SCAN+rVV10": 2.71, "PBEsol": 2.91}, "mean_from_the_free_atom_eV": {"r²SCAN": -5.21, "r²SCAN+rVV10": -5.65, "PBEsol": -6.24, "HSE06": -4.38, "DD-PBE0": -3.35}, "r²SCAN_lowest_sites": {"cell 1": {"from_its_crystal_eV": 2.77, "film's_bonds_changed": {"broken": {"P–O": 4}, "made": {"P–P": 1}}, "neighbours_Å": "O 1.71, O 1.72, O 1.95, O 2.06, P 2.61", "guest's_Bader_charge_e": 2.7, "cell's_moment_μB": 0, "highest_filled_level": {"over_the_film's_valence_edge_eV": 1.37, "share_on_the_guest": 0.11}, "lowest_empty_level": {"over_the_film's_valence_edge_eV": 4.66, "share_on_the_guest": 0.53}, "atoms_within_3.6_Å_of_the_guest_xyz": "O 0.72 1.39 0.69; O -1.38 -0.56 0.86; O 1.33 -1.28 0.63; O -1.02 0.95 -1.52; P 0.84 -0.82 -2.33; P -1.15 -0.08 -2.67; P 2.86 -0.93 0.59; O -1.67 2.86 0.74; O 3.36 -0.45 -0.69; O 3.07 0.11 1.73; O 0.93 -2.44 -2.43"}, "cell 2": {"from_its_crystal_eV": 2.86, "film's_bonds_changed": {"broken": {"P–O": 3}}, "neighbours_Å": "O 1.69, O 1.89, O 1.89, P 2.25, O 2.47", "guest's_Bader_charge_e": 2.35, "cell's_moment_μB": 0, "highest_filled_level": {"over_the_film's_valence_edge_eV": 1.93, "share_on_the_guest": 0.24}, "lowest_empty_level": {"over_the_film's_valence_edge_eV": 4.76, "share_on_the_guest": 0.5}, "atoms_within_3.6_Å_of_the_guest_xyz": "O 0.42 1.34 -0.95; O 1.33 -0.42 1.27; O -0.36 -1.60 -0.95; P -1.89 0.71 0.97; O -1.71 -0.89 1.54; Si 0.70 -2.16 -2.06; O 2.21 -1.70 -1.62; Si 1.99 0.02 2.66"}, "cell 3": {"from_its_crystal_eV": 2.51, "film's_bonds_changed": {"broken": {"P–O": 3}}, "neighbours_Å": "O 1.69, O 1.89, O 1.91, P 2.24", "guest's_Bader_charge_e": 2.26, "cell's_moment_μB": 0, "highest_filled_level": {"over_the_film's_valence_edge_eV": 2.03, "share_on_the_guest": 0.25}, "lowest_empty_level": {"over_the_film's_valence_edge_eV": 4.68, "share_on_the_guest": 0.5}, "atoms_within_3.6_Å_of_the_guest_xyz": "O -0.77 1.26 0.82; O -1.02 -1.32 -0.89; O 1.49 0.61 -1.02; P 0.85 -1.06 1.78; O 1.23 -2.31 0.70; Si -0.77 -2.38 -2.10; Si 2.36 1.96 -1.18; O 0.26 -1.63 -3.10; O -1.18 3.13 -1.20"}}}, "+1": {"mean_from_its_crystal_eV": {"r²SCAN": 3.77, "r²SCAN+rVV10": 3.7, "PBEsol": 3.92}, "mean_from_the_free_atom_eV": {"r²SCAN": -4.15, "r²SCAN+rVV10": -4.65, "PBEsol": -5.23, "HSE06": -3.61, "DD-PBE0": -2.95}, "r²SCAN_lowest_sites": {"cell 1": {"from_its_crystal_eV": 3.81, "charge_correction_in_that_eV": 0.45, "film's_bonds_changed": {"broken": {"P–O": 3}}, "neighbours_Å": "O 1.82, O 1.82, O 1.84, O 1.92", "guest's_Bader_charge_e": 2.65, "cell's_moment_μB": 1.0, "guest's_Hirshfeld_moment_μB": 0.07, "highest_filled_level": {"over_the_film's_valence_edge_eV": 0.34, "share_on_the_guest": 0.06}, "lowest_empty_level": {"over_the_film's_valence_edge_eV": 1.92, "share_on_the_guest": 0.2}, "atoms_within_3.6_Å_of_the_guest_xyz": "O 1.63 0.10 -0.78; O -1.03 -0.44 -1.44; O -1.02 1.34 0.75; O 0.58 -0.69 1.69; P -0.29 -2.01 1.14; O 1.14 2.74 0.54; Si -0.30 2.75 1.26; Si -1.36 -1.69 -2.48; Si 3.26 -0.28 -0.75"}, "cell 2": {"from_its_crystal_eV": 4.04, "charge_correction_in_that_eV": 0.44, "film's_bonds_changed": {"broken": {"P–O": 3}}, "neighbours_Å": "O 1.80, O 1.81, O 1.85, O 1.92", "guest's_Bader_charge_e": 2.69, "cell's_moment_μB": 1.0, "guest's_Hirshfeld_moment_μB": 0.07, "highest_filled_level": {"over_the_film's_valence_edge_eV": 0.44, "share_on_the_guest": 0.06}, "lowest_empty_level": {"over_the_film's_valence_edge_eV": 2.08, "share_on_the_guest": 0.19}, "atoms_within_3.6_Å_of_the_guest_xyz": "O 0.44 -1.39 -1.06; O -1.43 -0.23 1.08; O 1.50 -0.04 1.08; O -0.88 0.96 -1.40; P 0.09 2.20 -0.83; Si -2.26 -1.60 1.57; Si 1.32 -1.71 -2.44; Si 2.33 0.57 2.37; O -1.10 -2.62 2.05"}, "cell 3": {"from_its_crystal_eV": 3.46, "charge_correction_in_that_eV": 0.37, "film's_bonds_changed": {"broken": {"Si–O": 1, "P–O": 3}, "made": {"Si–O": 1}}, "neighbours_Å": "O 1.85, O 1.88, O 1.91, O 1.97, O 2.00", "guest's_Bader_charge_e": 2.79, "cell's_moment_μB": 1.0, "guest's_Hirshfeld_moment_μB": 0.08, "highest_filled_level": {"over_the_film's_valence_edge_eV": 1.7, "share_on_the_guest": 0.07}, "lowest_empty_level": {"over_the_film's_valence_edge_eV": 2.78, "share_on_the_guest": 0.46}, "atoms_within_3.6_Å_of_the_guest_xyz": "O 1.20 -1.30 0.53; O 1.27 1.24 -0.62; O -1.52 -1.13 0.23; O -0.28 -0.50 -1.89; O 0.13 0.40 1.95; P -0.88 1.60 1.51; Si -1.73 -2.46 -0.65; Si 2.09 2.63 -0.52; Si 2.17 -2.22 1.45; O -0.41 -3.34 -0.79; Si 0.08 -0.49 -3.47"}}}, "+2": {"mean_from_its_crystal_eV": {"r²SCAN": 5.69, "r²SCAN+rVV10": 5.55, "PBEsol": 5.63}, "mean_from_the_free_atom_eV": {"r²SCAN": -2.23, "r²SCAN+rVV10": -2.8, "PBEsol": -3.51, "HSE06": -2.26, "DD-PBE0": -2.26}, "r²SCAN_lowest_sites": {"cell 1": {"from_its_crystal_eV": 6.08, "charge_correction_in_that_eV": 1.55, "film's_bonds_changed": {"broken": {"P–O": 2}, "made": {"P–O": 1}}, "neighbours_Å": "O 1.68, O 1.98, O 2.10, O 2.16, O 2.58", "guest's_Bader_charge_e": 2.21, "cell's_moment_μB": 2.0, "guest's_Hirshfeld_moment_μB": 1.64, "highest_filled_level": {"over_the_film's_valence_edge_eV": 0.03, "share_on_the_guest": 0.65}, "lowest_empty_level": {"over_the_film's_valence_edge_eV": 2.26, "share_on_the_guest": 0.68}, "atoms_within_3.6_Å_of_the_guest_xyz": "O 0.76 1.45 0.40; O -1.76 0.28 0.87; O 1.39 -0.65 -1.43; O -1.40 -0.95 -1.34; O -0.38 -2.09 1.46; P -1.79 0.01 -2.43; Si 2.59 -1.57 -0.66; O -0.43 -0.04 3.11; O -0.44 0.48 -3.08; P -2.37 1.49 1.53; Si 1.10 -0.15 -3.05; O 1.80 -2.72 0.14; O 3.25 -0.59 0.42; Si -1.03 -1.54 2.88; O -2.59 1.23 -1.90; O -0.85 3.04 -1.47; Si 0.54 -3.37 0.93"}, "cell 2": {"from_its_crystal_eV": 6.05, "charge_correction_in_that_eV": 1.6, "film's_bonds_changed": {"broken": {"Si–O": 3}, "made": {"Si–O": 3}}, "neighbours_Å": "O 1.85, O 1.85, O 1.96, Si 2.40", "guest's_Bader_charge_e": 1.76, "cell's_moment_μB": 2.0, "guest's_Hirshfeld_moment_μB": 1.49, "highest_filled_level": {"over_the_film's_valence_edge_eV": 0.6, "share_on_the_guest": 0.6}, "lowest_empty_level": {"over_the_film's_valence_edge_eV": 2.51, "share_on_the_guest": 0.64}, "atoms_within_3.6_Å_of_the_guest_xyz": "O 1.78 -0.39 -0.32; O -0.25 1.84 0.02; O -1.17 -1.57 -0.17; Si 0.58 0.13 2.33; Si 2.97 0.67 -0.78; P -1.35 -2.96 0.43; O 2.12 0.69 2.45; O 0.25 -1.26 3.09; Si -0.91 3.15 0.74; O 2.89 1.92 0.25; O 0.24 0.69 -3.49; O -0.30 1.08 3.39; O -0.23 -3.27 1.45"}, "cell 3": {"from_its_crystal_eV": 4.94, "charge_correction_in_that_eV": 1.51, "film's_bonds_changed": {"broken": {"Si–O": 1, "P–O": 3}, "made": {"Si–O": 1}}, "neighbours_Å": "O 1.83, O 1.84, O 1.88, O 1.90, O 2.14", "guest's_Bader_charge_e": 2.86, "cell's_moment_μB": 0, "highest_filled_level": {"over_the_film's_valence_edge_eV": -0.74, "share_on_the_guest": 0.22}, "lowest_empty_level": {"over_the_film's_valence_edge_eV": 1.34, "share_on_the_guest": 0.09}, "atoms_within_3.6_Å_of_the_guest_xyz": "O 1.20 -1.19 0.70; O 1.10 1.42 -0.41; O -0.24 -0.47 -1.80; O -1.51 -1.09 0.37; O 0.05 0.69 2.02; P -1.18 1.49 1.55; Si -1.79 -2.46 -0.44; O -0.45 -3.33 -0.58; Si 0.12 -0.45 -3.43; Si 2.18 -2.18 1.56; Si 2.09 2.74 -0.40"}}}, "+3": {"mean_from_its_crystal_eV": {"r²SCAN": 8.07, "r²SCAN+rVV10": 7.86, "PBEsol": 8.18}, "mean_from_the_free_atom_eV": {"r²SCAN": 0.14, "r²SCAN+rVV10": -0.49, "PBEsol": -0.97, "HSE06": -0.31, "DD-PBE0": -1.0}, "r²SCAN_lowest_sites": {"cell 1": {"from_its_crystal_eV": 8.86, "charge_correction_in_that_eV": 3.58, "film's_bonds_changed": {"broken": {"P–O": 2}, "made": {"P–O": 1}}, "neighbours_Å": "O 1.67, O 1.95, O 1.96, O 2.11, O 2.15", "guest's_Bader_charge_e": 2.67, "cell's_moment_μB": 1.0, "guest's_Hirshfeld_moment_μB": 0.81, "highest_filled_level": {"over_the_film's_valence_edge_eV": -1.87, "share_on_the_guest": 0.61}, "lowest_empty_level": {"over_the_film's_valence_edge_eV": 0.15, "share_on_the_guest": 0.67}, "atoms_within_3.6_Å_of_the_guest_xyz": "O 0.75 1.46 0.30; O -1.68 0.55 0.83; O -1.21 -0.45 -1.47; O -0.06 -1.56 1.42; O 1.53 -0.35 -1.46; P -1.58 0.53 -2.60; O 2.08 -2.32 0.14; O -0.22 0.37 3.09; Si 2.83 -1.16 -0.70; Si -0.82 -1.12 2.91; Si 0.83 -2.98 0.91; P -2.20 1.83 1.48; O -0.18 0.97 -3.11; Si 1.34 0.25 -3.07; O 3.42 -0.14 0.38; O -2.40 1.70 -2.04"}, "cell 2": {"from_its_crystal_eV": 7.69, "charge_correction_in_that_eV": 2.9, "film's_bonds_changed": {"broken": {"Si–O": 2}, "made": {"Si–O": 2}}, "neighbours_Å": "O 1.91, O 1.94, O 2.12, O 2.29", "guest's_Bader_charge_e": 1.97, "cell's_moment_μB": 3.0, "guest's_Hirshfeld_moment_μB": 2.48, "highest_filled_level": {"over_the_film's_valence_edge_eV": 0.58, "share_on_the_guest": 0.68}, "lowest_empty_level": {"over_the_film's_valence_edge_eV": 1.89, "share_on_the_guest": 0.64}, "atoms_within_3.6_Å_of_the_guest_xyz": "O -1.45 1.19 0.31; O -0.24 -0.47 -1.87; O 0.83 0.74 1.81; O 1.36 -1.74 0.60; O -2.37 -1.63 -0.24; P 0.43 2.13 2.23; O -0.86 -2.53 1.78; O 3.22 -0.18 -0.24; Si -2.29 1.84 1.53; Si 0.74 -2.66 1.89; O 0.61 3.16 1.08; Si 0.10 -0.08 -3.39; Si 3.05 -1.56 0.55; O -1.07 2.18 2.63"}, "cell 3": {"from_its_crystal_eV": 7.65, "charge_correction_in_that_eV": 3.4, "film's_bonds_changed": {"broken": {"Si–O": 1}, "made": {"Si–O": 1}}, "neighbours_Å": "O 2.02, O 2.07, O 2.18, O 2.25, O 2.27", "guest's_Bader_charge_e": 2.06, "cell's_moment_μB": 3.0, "guest's_Hirshfeld_moment_μB": 2.54, "highest_filled_level": {"over_the_film's_valence_edge_eV": -1.25, "share_on_the_guest": 0.71}, "lowest_empty_level": {"over_the_film's_valence_edge_eV": 1.08, "share_on_the_guest": 0.66}, "atoms_within_3.6_Å_of_the_guest_xyz": "O -0.99 0.24 1.75; O 1.51 0.55 1.29; O 1.28 1.12 -1.37; O -1.18 -1.91 0.14; O -0.67 -0.12 -2.16; O 1.33 -2.59 -0.07; Si 0.42 1.02 -2.83; O -0.51 3.12 0.23; P -1.01 -0.72 2.93; Si -0.13 -3.27 0.08; P 2.47 1.72 1.51; Si 2.98 1.10 -1.23; O 0.37 -1.36 3.12; Si -2.60 -2.09 1.06; O 3.37 -0.44 -1.12"}}}}, "doubts": ["Some of these results are doubtful; see the notes after them."], "notes_on_the_results": {"doubts": ["No lower charge than the stablest was tried.", "At charge +2, the cells' sites rank quite differently in HSE06 and DD-PBE0 than in r²SCAN, so the mean there is probably too high, and its levels unsure.", "At charge +3, the cells' sites rank quite differently in PBEsol and DD-PBE0 than in r²SCAN, so the mean there is probably too high, and its levels unsure."]}, "run_times": ["the guest's starting places, by geometry alone, 3 runs: 8 to 19 s each on 4 vCPUs (AMD EPYC 9755, Intel Xeon).", "relaxations with a learned potential, and not DFT, 24 runs (111 atoms): 7 to 26 s each on one shared H100.", "relaxations at each charge, in r²SCAN at the searches' cutoff, in our DFT code, 3 runs (111 atoms): 231 to 247 s each on one H100.", "single points in r²SCAN, then r²SCAN+rVV10, then PBEsol, with the search for lower states, in our DFT code, 15 runs (110 to 111 atoms): 50 to 522 s each on 8 vCPUs (AMD EPYC, AMD EPYC 9755, Intel Xeon 6975P-C).", "single points in HSE06, then DD-PBE0, with the search for lower states, in our DFT code, 3 runs (110 atoms): 14 to 17 s each on one H200.", "single points in HSE06, then DD-PBE0, with the search for lower states, in our DFT code, 12 runs (111 atoms): 29 to 59 s each on one H100.", "relaxations of the film with the guest taken out, in r²SCAN at the searches' cutoff, in our DFT code, 3 runs (110 atoms): 505 to 761 s each on 4 vCPUs (AMD EPYC 9755).", "single points in r²SCAN, with the search for lower states, in our DFT code, 3 runs (110 atoms): 51 to 233 s each on 8 vCPUs (AMD EPYC 9755).", "relaxations at each charge, in r²SCAN at the searches' cutoff, in our DFT code (111 atoms): 553 s on 4 vCPUs (AMD EPYC 9755).", "the free atom in r²SCAN, in our DFT code (1 atoms): 44 s on 8 vCPUs (AMD EPYC).", "the free atom in r²SCAN+rVV10, in our DFT code (1 atoms): 45 s on 8 vCPUs (AMD EPYC).", "the free atom in PBEsol, in our DFT code (1 atoms): 18 s on 8 vCPUs (AMD EPYC).", "the free atom in HSE06, in our DFT code (1 atoms): 46 s on 8 vCPUs (AMD EPYC).", "the free atom in DD-PBE0, in our DFT code (1 atoms): 78 s on 8 vCPUs (AMD EPYC 9755).", "the guest's own crystal, relaxed in r²SCAN, in our DFT code (1 atoms): 10 s on 8 vCPUs (AMD EPYC).", "the guest's own crystal, relaxed in r²SCAN+rVV10, in our DFT code (1 atoms): 9 s on 8 vCPUs (AMD EPYC).", "the guest's own crystal, relaxed in PBEsol, in our DFT code (1 atoms): 8 s on 8 vCPUs (AMD EPYC)."]}